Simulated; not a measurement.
{"title": "On GaF₃(01-12) at its fivefold site, one Ga atom takes 3 Br in exchange for the surface's halide", "sort": "ligand exchange", "process": "A model of a step in thermal atomic layer etching. Materials and reagents are varied systematically, so this pair needn't be a known or workable etch.", "surface": "GaF₃(01-12) at its fivefold site. The reacting atom is one of the top Ga atoms, chosen for its low coordination. It starts with 5 F as neighbours, of which no F is terminal.", "notation": "Each energy is that of its equation's right side less the left, so it's negative where energy is released. What isn't in square brackets is a gas.", "series": [{"series": "On fluorides and fluorinated surfaces, a metal atom takes 3 Br in exchange for the surface's halide", "what_changes": "the surface", "here": "GaF₃(01-12) at its fivefold site"}, {"series": "On surfaces of GaF₃, a metal atom takes 3 Br in exchange for the surface's halide", "what_changes": "the face or the site", "here": "GaF₃(01-12) at its fivefold site"}, {"series": "On the fivefold site of the (01-12) face of a trifluoride of corner-sharing octahedra, a metal atom takes 3 Br in exchange for the surface's halide", "what_changes": "the compound", "here": "GaF₃"}, {"series": "On GaF₃(01-12) at its fivefold site, one Ga atom takes 3 of an anionic ligand in exchange for the surface's halide", "what_changes": "the ligand", "here": "Br"}, {"series": "On GaF₃(01-12) at its fivefold site, one Ga atom takes one Br after another", "what_changes": "their number", "here": 3}, {"series": "On fluorides and fluorinated surfaces, a metal atom takes as many Br as its valence", "what_changes": "the surface", "here": "GaF₃(01-12) at its fivefold site"}], "method": {"slab": "The slab was cut from the crystal, at r²SCAN+rVV10's lattice, as a stoichiometric and nonpolar one whose ending the learned potential PET-MAD chose. Both its sides were relaxed in r²SCAN+rVV10 before its lowest atoms were held. For this record DFT relaxed all but the 56 held atoms of the slab's 192 (Ga₄₈F₁₄₄), in a periodic cell of 14.21 by 14.21 Å at 86° (2.01 nm²) that is 30 Å high.", "dft": "Plane-wave PAW DFT in our DFT code, with a cutoff of 570 eV (around which the plane waves fade out), the Γ point alone, Gaussian smearing of 0.02 eV and a dipole correction. Each gas is one molecule in a box, at the same cutoff. Structures were converged on r²SCAN+rVV10's own forces, to 0.03 eV/Å unless a doubt says otherwise, by our optimiser, in which a learned potential only chooses the next point. Each energy is then a single point with a search for lower electronic states, magnetic ones included. The values in HSE06-D3(BJ), rev-vdW-DF2, RPBE and ωB97M-V are such single points on r²SCAN+rVV10's structures, and not those methods' own minima or saddles. RPBE has no dispersion term, so can put a state that dispersion binds, as it does a large adsorbed molecule, far too high.", "search": "Each changed surface was searched with the potential PET-MAD-S 1.6, learned from r²SCAN without spin, with D3(BJ) added, in 432 to 480 relaxations from random starts, short hot dynamics, ligands placed anew and hops of anions. Only forms in which every ligand is whole and bonded to the reacting atom, and no other metal atom has moved by over 1.6 Å, were counted. Those counts include a deeper search, from new starts and with more moves of anions, for the surface with 2 Br on its Ga atom and 2 F fewer, the surface with 3 Br on its Ga atom and 3 F fewer and the surface without its Ga atom and 3 F. The vacancy was also searched without the limit on moves. More starts were then made from these states' forms and their relatives' (with other ligands, or more or fewer, on this slab or a like one), and most were first relaxed and ranked with a second learned potential. Such a start led DFT to the given form of [the surface with 3 Br on its Ga atom and 3 F fewer] and [the surface without its Ga atom and 3 F, with its other metal atoms free to change sites]. This record's counts and times leave out that ranking, and the starts that weren't kept. Molecules' shapes and spins were searched with the learned potential OrbMol-v2. DFT relaxed the lowest one or few of each, and its own lowest is given. A lower form may exist.", "crystal": "The bulk crystal is GaF₃ in the space group R-3c, relaxed in r²SCAN+rVV10, with a 5×5×5 mesh of k-points."}, "known_errors": ["This sort missed our check against the temperatures at which chlorosilanes and TiCl₄ begin to etch fluoride powders, which tests only an order. Over 17 cases, the energy of an atom's whole removal from one flat face in r²SCAN+rVV10 put 28 of 38 like pairs (74%) in the measured order, where the mark was 75% and chance gives 50%. Those cases rest on seven slabs, and no other ligand or sort of surface was tested.", "A search with twice the effort and another seed led DFT to a form of one of the changed surfaces over 0.1 eV lower in 11 of 46 repeated cases (by up to 1.33 eV). Those repeats were made without any deeper search. On halides, slabs with 1.5 to 2.1 times the atoms changed 12 cases' energies by 0.076 eV on average (2.1% of their mean size), and by at most 0.22. VASP, on the same structures and where it found the same total moments, changed 26 cases' energies by 0.035 eV on average (1.3% of their mean size), and by at most 0.18. A finer k-mesh changed 24 cases' energies by 0.007 eV on average (0.2% of their mean size), and by at most 0.08.", "With two or more ligands on the atom, one search alone can miss a far lower form. ", "Molecules and crystals passed our check of the changes between like cases, against measured or tabulated enthalpies, which include the vibrations that these energies lack. r²SCAN+rVV10's mean errors, with their shares of the enthalpies' mean size, were 0.17 eV (5%) for 19 sublimations of halides, 0.10 eV (9%) for 13 gaseous dimers and adducts, 0.31 eV (33%) for 9 gas reactions that each exchange two to four F for Cl (half of it from InF₃ alone) and 0.33 eV (35%) for 4 reactions that form gaseous acetylacetonates. In the first two groups its values mostly lie above the enthalpies. On r²SCAN+rVV10's structures the four shares were 4, 8, 50 and 52% in HSE06-D3(BJ); 11, 10, 39 and 46% in rev-vdW-DF2; 43, 42, 41 and 53% in RPBE; 4, 5, 35 and 24% in ωB97M-V.", "Energies are electronic ones, extrapolated to no smearing, with no zero-point, thermal or entropy terms and no spin–orbit coupling. They hold for this slab and coverage, and the slab's size wasn't varied for this case.", "These are differences between minima. No barrier was calculated, nor any decomposition of the ligands, and each gas is the one written molecule, though some would condense or form larger ones."], "values": [{"quantity": "energy to take up the last ligand from its acid", "definition": "[the surface with 2 Br on its Ga atom and 2 F fewer] + HBr → [the surface with 3 Br on its Ga atom and 3 F fewer] + HF", "eV": {"r²SCAN+rVV10": 0.77, "HSE06-D3(BJ)": 0.4, "rev-vdW-DF2": 0.42, "RPBE": -0.27, "ωB97M-V": 0.69}, "agreement": "The 4 methods with dispersion agree on the sign, and span 0.37 eV, or 48% of r²SCAN+rVV10's value. RPBE, without dispersion, has the opposite sign to r²SCAN+rVV10."}, {"quantity": "energy for the atom to leave with its ligands", "definition": "[the surface with 3 Br on its Ga atom and 3 F fewer] → [the surface without its Ga atom and 3 F] + GaBr₃", "eV": {"r²SCAN+rVV10": 2.5, "HSE06-D3(BJ)": 2.22, "rev-vdW-DF2": 1.9, "RPBE": 0.46, "ωB97M-V": 2.36}, "agreement": "The 4 methods with dispersion agree on the sign, and span 0.60 eV, or 24% of r²SCAN+rVV10's value. RPBE, without dispersion, has the same sign as r²SCAN+rVV10."}, {"quantity": "energy for the atom to leave as its plain halide", "definition": "[the starting surface] → [the surface without its Ga atom and 3 F] + GaF₃", "eV": {"r²SCAN+rVV10": 4.76, "HSE06-D3(BJ)": 4.23, "rev-vdW-DF2": 3.73, "RPBE": 2.28, "ωB97M-V": 4.55}, "agreement": "The 4 methods with dispersion agree on the sign, and span 1.03 eV, or 22% of r²SCAN+rVV10's value. RPBE, without dispersion, has the same sign as r²SCAN+rVV10."}, {"quantity": "energy of the whole removal from this site", "definition": "[the starting surface] + 3 HBr → [the surface without its Ga atom and 3 F] + GaBr₃ + 3 HF", "eV": {"r²SCAN+rVV10": 3.19, "HSE06-D3(BJ)": 2.42, "rev-vdW-DF2": 2.21, "RPBE": 0.77, "ωB97M-V": 2.96}, "agreement": "The 4 methods with dispersion agree on the sign, and span 0.98 eV, or 31% of r²SCAN+rVV10's value. RPBE, without dispersion, has the same sign as r²SCAN+rVV10."}, {"quantity": "energy of the vacancy's healing", "definition": "[the surface without its Ga atom and 3 F] → [the surface without its Ga atom and 3 F, with its other metal atoms free to change sites]", "eV": {"r²SCAN+rVV10": -1.06, "HSE06-D3(BJ)": -1.05, "rev-vdW-DF2": -1.06, "RPBE": -1.36, "ωB97M-V": -1.1}, "agreement": "The 4 methods with dispersion agree on the sign, and span 0.05 eV, or 5% of r²SCAN+rVV10's value. RPBE, without dispersion, has the same sign as r²SCAN+rVV10."}, {"quantity": "energy of the whole removal from the bulk crystal", "definition": "[one Ga atom's share of the bulk crystal] + 3 HBr → GaBr₃ + 3 HF", "eV": {"r²SCAN+rVV10": 1.36, "HSE06-D3(BJ)": 0.72, "rev-vdW-DF2": 0.69, "RPBE": -0.37, "ωB97M-V": 1.16}, "agreement": "The 4 methods with dispersion agree on the sign, and span 0.67 eV, or 49% of r²SCAN+rVV10's value. RPBE, without dispersion, has the opposite sign to r²SCAN+rVV10."}, {"quantity": "dimerisation energy of the product", "definition": "2 GaBr₃ → (GaBr₃)₂", "eV": {"r²SCAN+rVV10": -0.98, "HSE06-D3(BJ)": -0.97, "rev-vdW-DF2": -0.8, "RPBE": -0.39, "ωB97M-V": -0.89}, "agreement": "The 4 methods with dispersion agree on the sign, and span 0.18 eV, or 18% of r²SCAN+rVV10's value. RPBE, without dispersion, has the same sign as r²SCAN+rVV10."}, {"quantity": "energy to take up the last ligand from another reagent", "definition": "[the surface with 2 Br on its Ga atom and 2 F fewer] + SiBr₄ → [the surface with 3 Br on its Ga atom and 3 F fewer] + SiFBr₃", "eV": {"r²SCAN+rVV10": 0.22, "HSE06-D3(BJ)": -0.01, "rev-vdW-DF2": -0.06, "RPBE": -0.72, "ωB97M-V": 0.15}, "agreement": "The 4 methods with dispersion disagree on the sign, and span 0.28 eV, or 127% of r²SCAN+rVV10's value. RPBE, without dispersion, has the opposite sign to r²SCAN+rVV10."}, {"quantity": "energy of the whole removal from this site by that reagent", "definition": "[the starting surface] + 3 SiBr₄ → [the surface without its Ga atom and 3 F] + GaBr₃ + 3 SiFBr₃", "eV": {"r²SCAN+rVV10": 1.55, "HSE06-D3(BJ)": 1.2, "rev-vdW-DF2": 0.76, "RPBE": -0.6, "ωB97M-V": 1.35}, "agreement": "The 4 methods with dispersion agree on the sign, and span 0.79 eV, or 51% of r²SCAN+rVV10's value. RPBE, without dispersion, has the opposite sign to r²SCAN+rVV10."}], "notes": ["In the search for the surface with 2 Br on its Ga atom and 2 F fewer, the learned potential met a form 0.75 eV below its own lowest, in which a ligand was no longer bonded to the reacting atom, and which DFT didn't calculate. That form was passed over, so the state may be metastable.", "In the search for the surface with 3 Br on its Ga atom and 3 F fewer, the learned potential met a form 1.64 eV below the given one, in which a ligand was no longer bonded to the reacting atom, and which DFT didn't calculate. That form was passed over, so the state may be metastable.", "With 3 Br, the Ga atom has moved 3.5 Å from its site, and is already partly removed.", "The energies of leaving and removal are to the vacancy at the atom's own site. Adding the energy of healing gives them once its neighbours have moved."], "states": {"about": "All of these are r²SCAN+rVV10's, unless a key names another method. An atom's number is its place in the cell, and a bonded neighbour is any atom within about 1.3 times the sum of the covalent radii. A slab's gap and edges are those of the whole thin slab at its k-points, surface states and underside included, so they aren't the material's own. Where a molecule has no bound empty level, its LUMO is a state of its box. The dipole is the whole cell's, and is positive where its positive end is on top. Numbers differ from state to state. Positions are those of the reacting atom, its ligands and their bonded neighbours, or of the atoms around a vacancy, with the vacuum along +z.", "each": [{"state": "the starting surface", "formula": "Ga₄₈F₁₄₄", "bonded_neighbours_Å": {"Ga44": "F173 1.83, F96 1.84, F172 1.84, F171 1.85, F175 1.85"}, "bonds_that_tie_it_to_the_surface_Å": {"Ga44": [1.83, 1.84, 1.84, 1.85, 1.85]}, "bader_charges_e": {"Ga44": 2.23}, "gap_eV": {"r²SCAN+rVV10": 4.49, "HSE06-D3(BJ)": 6.03}, "band_edges_from_the_vacuum_eV": {"r²SCAN+rVV10": {"highest_filled": -10.25, "lowest_empty": -5.76}, "HSE06-D3(BJ)": {"highest_filled": -11.43, "lowest_empty": -5.4}}, "dipole_e_Å": 0.0, "positions_Å": "Ga44 1.17 7.77 14.68; F96 -0.48 7.32 15.37; F171 2.97 8.10 14.45; F172 1.01 9.45 15.44; F173 0.60 8.18 12.99; F175 1.55 5.98 14.48"}, {"state": "the surface with 2 Br on its Ga atom and 2 F fewer", "formula": "Ga₄₈Br₂F₁₄₂", "other_starts_relaxed_by_dft_lie_higher_by_eV": [0.08, 0.23, 0.41], "bonded_neighbours_Å": {"Ga44": "F170 1.87, F173 1.88, F180 1.90, F171 1.92, Br192 2.56, Br191 2.68"}, "bonds_that_tie_it_to_the_surface_Å": {"Ga44": [1.87, 1.88, 1.9, 1.92]}, "ligands'_bonds_to_metal_atoms_Å": ["Br: Br191–Ga44 2.68, Br191–Ga46 2.45", "Br: Br192–Ga15 2.46, Br192–Ga44 2.56"], "rise_from_its_starting_place_Å": 0.25, "bader_charges_e": {"Ga44": 2.02, "Br191": -0.45, "Br192": -0.42, "sum over the ligands": -0.87}, "gap_eV": {"r²SCAN+rVV10": 3.61, "HSE06-D3(BJ)": 4.59}, "dipole_e_Å": 0.69}, {"state": "the surface with 3 Br on its Ga atom and 3 F fewer", "formula": "Ga₄₈Br₃F₁₄₁", "other_starts_relaxed_by_dft_lie_higher_by_eV": [0.12, 0.16, 0.23, 0.23, 0.23, 0.25, 0.5], "bonded_neighbours_Å": {"Ga44": "F181 1.87, F170 1.88, Br190 2.25, Br192 2.50, Br191 2.65"}, "bonds_that_tie_it_to_the_surface_Å": {"Ga44": [1.87, 1.88]}, "ligands'_bonds_to_metal_atoms_Å": ["Br: Br190–Ga44 2.25", "Br: Br191–Ga44 2.65, Br191–Ga48 2.40", "Br: Br192–Ga15 2.40, Br192–Ga44 2.50"], "rise_from_its_starting_place_Å": 2.57, "bader_charges_e": {"Ga44": 1.74, "Br190": -0.43, "Br191": -0.49, "Br192": -0.42, "sum over the ligands": -1.34}, "gap_eV": {"r²SCAN+rVV10": 3.22, "HSE06-D3(BJ)": 4.14}, "band_edges_from_the_vacuum_eV": {"r²SCAN+rVV10": {"highest_filled": -8.08, "lowest_empty": -4.87}, "HSE06-D3(BJ)": {"highest_filled": -8.64, "lowest_empty": -4.49}}, "dipole_e_Å": 1.13, "positions_Å": "Ga15 -2.70 7.77 14.94; Ga44 -0.04 9.78 17.25; Ga48 1.50 11.34 15.00; F170 0.92 9.64 15.64; F181 -1.50 10.78 16.66; Br190 0.48 9.29 19.39; Br191 1.24 12.11 17.26; Br192 -1.19 7.61 16.80"}, {"state": "HBr", "formula": "HBr", "bonded_neighbours_Å": {"H1": "Br2 1.42"}, "bader_charges_e": {"H1": 0.13, "Br2": -0.13}}, {"state": "HF", "formula": "HF", "bonded_neighbours_Å": {"H1": "F2 0.92"}, "bader_charges_e": {"H1": 0.72, "F2": -0.72}}, {"state": "the surface without its Ga atom and 3 F", "formula": "Ga₄₇F₁₄₁", "other_starts_relaxed_by_dft_lie_higher_by_eV": [0.08, 0.1, 0.12, 0.19], "bonded_neighbours_Å": {"F170": "Ga40 1.77", "F172": "Ga44 1.72", "F95": "Ga15 1.73", "Ga47": "F180 1.72, F158 1.84, F173 1.89, F166 1.92, F76 1.93", "Ga44": "F172 1.72, F168 1.85, F169 1.89, F98 1.91, F171 1.92", "Ga45": "F179 1.72, F140 1.83, F127 1.86, F148 1.94, F167 1.97", "Ga31": "F174 1.86, F138 1.87, F141 1.90, F139 1.91, F137 1.92, F140 1.94"}, "gap_eV": {"r²SCAN+rVV10": 4.33, "HSE06-D3(BJ)": 5.87}, "dipole_e_Å": 0.64, "positions_Å": "Ga31 8.52 7.81 14.83; Ga44 1.09 4.17 14.93; Ga45 5.00 7.67 15.12; Ga47 1.45 11.27 14.92; F95 12.64 7.85 16.36; F170 0.66 8.26 12.97; F172 1.39 5.84 15.25"}, {"state": "GaBr₃", "formula": "GaBr₃", "bonded_neighbours_Å": {"Ga1": "Br4 2.25, Br3 2.25, Br2 2.25"}, "bader_charges_e": {"Ga1": 1.37, "Br2": -0.46, "Br3": -0.46, "Br4": -0.46}, "homo_lumo_gap_eV": {"r²SCAN+rVV10": 4.74, "HSE06-D3(BJ)": 5.56}, "positions_Å": "Ga1 8.22 8.11 8.13; Br2 9.31 8.33 6.18; Br3 6.70 6.47 8.38; Br4 8.63 9.52 9.83"}, {"state": "GaF₃", "formula": "GaF₃", "bonded_neighbours_Å": {"Ga1": "F4 1.72, F2 1.72, F3 1.72"}, "bader_charges_e": {"Ga1": 2.07, "F4": -0.69}}, {"state": "the surface without its Ga atom and 3 F, with its other metal atoms free to change sites", "formula": "Ga₄₇F₁₄₁", "other_starts_relaxed_by_dft_lie_higher_by_eV": [0.74, 0.94, 0.95, 1.15, 1.26], "bonded_neighbours_Å": {"F172": "Ga45 1.95, Ga44 1.96", "Ga45": "F95 1.85, F170 1.86, F169 1.90, F172 1.95, F97 1.98, F96 1.99", "F169": "Ga45 1.90, Ga47 1.97", "F170": "Ga45 1.86, Ga40 1.89", "F95": "Ga45 1.85, Ga15 1.92", "Ga15": "F174 1.71, F179 1.89, F99 1.90, F177 1.91, F95 1.92", "Ga31": "F139 1.72, F138 1.84, F137 1.90, F166 1.91, F127 2.01", "Ga16": "F102 1.85, F101 1.87, F100 1.89, F177 1.90, F99 1.91, F98 1.93"}, "gap_eV": {"r²SCAN+rVV10": 4.44, "HSE06-D3(BJ)": 5.98}, "dipole_e_Å": 0.3}, {"state": "(GaBr₃)₂", "formula": "Ga₂Br₆", "bonded_neighbours_Å": {"Ga1": "Br2 2.26, Br3 2.26, Br4 2.47, Br8 2.47", "Ga5": "Br6 2.26, Br7 2.26, Br8 2.47, Br4 2.47"}, "bader_charges_e": {"Ga1": 1.41, "Ga5": 1.41, "Br8": -0.47}}, {"state": "SiBr₄", "formula": "SiBr₄", "bonded_neighbours_Å": {"Si1": "Br4 2.19, Br3 2.19, Br5 2.19, Br2 2.19"}, "bader_charges_e": {"Si1": 2.72, "Br5": -0.68}}, {"state": "SiFBr₃", "formula": "SiBr₃F", "bonded_neighbours_Å": {"Si1": "F2 1.58, Br3 2.18, Br4 2.18, Br5 2.18"}, "bader_charges_e": {"Si1": 2.94, "F2": -0.86, "Br5": -0.69}}]}, "run_times": ["r²SCAN+rVV10 relaxation in our DFT code, with the learned potential PET-MAD choosing the steps, 24 runs (188 to 192 atoms): 59 to 452 s each on 16 vCPUs (AMD EPYC, AMD EPYC 9755, Intel Xeon).", "r²SCAN+rVV10 single point in our DFT code, with a search for lower electronic states, 24 runs (188 to 192 atoms): 98 to 496 s each on 16 vCPUs (AMD EPYC, AMD EPYC 9755, Intel Xeon, Intel Xeon 6975P-C, Intel Xeon Platinum 8488C).", "search for low forms with the learned potential PET-MAD and D3(BJ), 9 runs (188 to 192 atoms): 2,361 to 4,671 s each on 16 vCPUs (AMD EPYC, Intel Xeon).", "search for low forms with the learned potential PET-MAD and D3(BJ) (192 atoms): 2,441 s on 32 vCPUs (Intel Xeon).", "rev-vdW-DF2 single point in our DFT code, with a search for lower electronic states, 5 runs (188 to 192 atoms): 71 to 220 s each on 16 vCPUs (AMD EPYC, AMD EPYC 9755, Intel Xeon 6975P-C).", "RPBE single point in our DFT code, with a search for lower electronic states, 5 runs (188 to 192 atoms): 50 to 176 s each on 16 vCPUs (AMD EPYC, AMD EPYC 9755).", "HSE06-D3(BJ) single point in our DFT code, with a search for lower electronic states, 2 runs (188 to 192 atoms): 20 to 21 s each on one H200.", "ωB97M-V single point in our DFT code, with a search for lower electronic states (192 atoms): 58 s on one H200.", "HSE06-D3(BJ) single point in our DFT code, with a search for lower electronic states, 3 runs (188 to 192 atoms): 21 to 25 s each on one H100.", "ωB97M-V single point in our DFT code, with a search for lower electronic states, 4 runs (188 to 192 atoms): 57 to 64 s each on one H100.", "search for a molecule's low forms with the learned potential OrbMol-v2, 7 runs (2 to 7 atoms): 9 to 16 s each on 8 vCPUs (AMD EPYC, Intel Xeon).", "r²SCAN+rVV10 relaxation of a molecule in our DFT code, with the learned potential OrbMol-v2 choosing the steps, 7 runs (2 to 8 atoms): 12 to 18 s each on 16 vCPUs (AMD EPYC).", "r²SCAN+rVV10 single point of a molecule in our DFT code, with a search for lower electronic states, 6 runs (2 to 5 atoms): 27 to 37 s each on 8 vCPUs (AMD EPYC).", "rev-vdW-DF2 single point of a molecule in our DFT code, with a search for lower electronic states, 6 runs (2 to 5 atoms): 18 to 25 s each on 8 vCPUs (AMD EPYC).", "RPBE single point of a molecule in our DFT code, with a search for lower electronic states, 6 runs (2 to 5 atoms): 9 to 13 s each on 8 vCPUs (AMD EPYC).", "HSE06-D3(BJ) single point of a molecule in our DFT code, with a search for lower electronic states, 3 runs (2 to 4 atoms): 19 to 23 s each on 8 vCPUs (AMD EPYC).", "ωB97M-V single point of a molecule in our DFT code, with a search for lower electronic states, 3 runs (2 to 4 atoms): 59 to 66 s each on 8 vCPUs (AMD EPYC).", "HSE06-D3(BJ) single point of a molecule in our DFT code, with a search for lower electronic states, 4 runs (4 to 8 atoms): 11 to 13 s each on one H200.", "ωB97M-V single point of a molecule in our DFT code, with a search for lower electronic states, 2 runs (4 to 5 atoms): 16 to 17 s each on one H200.", "r²SCAN+rVV10 single point of a molecule in our DFT code, with a search for lower electronic states (8 atoms): 25 s on 16 vCPUs (AMD EPYC).", "rev-vdW-DF2 single point of a molecule in our DFT code, with a search for lower electronic states (8 atoms): 18 s on 16 vCPUs (AMD EPYC).", "RPBE single point of a molecule in our DFT code, with a search for lower electronic states (8 atoms): 10 s on 16 vCPUs (AMD EPYC).", "ωB97M-V single point of a molecule in our DFT code, with a search for lower electronic states, 2 runs (5 to 8 atoms): 17 s each on one H100.", "r²SCAN+rVV10 single point of the bulk crystal in our DFT code, with a search for lower electronic states (8 atoms): 5 s on 16 vCPUs (AMD EPYC).", "rev-vdW-DF2 single point of the bulk crystal in our DFT code, with a search for lower electronic states (8 atoms): 5 s on 16 vCPUs (AMD EPYC).", "RPBE single point of the bulk crystal in our DFT code, with a search for lower electronic states (8 atoms): 4 s on 16 vCPUs (AMD EPYC).", "HSE06-D3(BJ) single point of the bulk crystal in our DFT code, with a search for lower electronic states (8 atoms): 56 s on 16 vCPUs (AMD EPYC).", "ωB97M-V single point of the bulk crystal in our DFT code, with a search for lower electronic states (8 atoms): 18 s on one H200."]}